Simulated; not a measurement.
{"formula": "SnGe6Te8", "space_group": "R-3", "property": "relaxed structure and formation energy", "method": {"name": "r²SCAN+rVV10", "program": "dft", "known_error": "On layered crystals in our tests, it missed measured formation enthalpies by 0.08 eV per atom and volumes by 1.9% on average. Its competing phases and elements may have used any of our builds. Put on one zero, their energies agreed within 0.13 meV per atom in nine of ten, but about one magnetic run in fifty ended in another state."}, "notes": ["The values with spin–orbit coupling rest on a further run, with no atom moved. All the others leave it out.", "The hull is built from a list of measured and predicted phases of these elements, in the same method. Most of those were relaxed by a learned potential and then loosely by DFT, which in a few left the potential's cell as it was.", "A label such as Te1 counts that element's sites, in the structure's order.", "The formation energy is relative to grey Sn, diamond Ge and trigonal Te.", "Our list of phases has no other structure of this formula, so none was compared."], "caution": "Some of these results are doubtful; see the notes after them.", "values": {"formation_energy_eV_per_atom": -0.012, "energy_above_hull_meV_per_atom": 87, "cohesive_energy_eV_per_atom": 3.2, "band_gap_eV": 0.0, "states_at_fermi_level_per_eV_per_atom": 0.08, "unenhanced_sommerfeld_coefficient_mJ_per_K2_per_mol_of_atoms": 0.18, "density_g_per_cm3": 5.64, "volume_Å3_per_atom": 30.92, "magnetic_order": "none", "formation_energy_with_spin_orbit_eV_per_atom": -0.007, "band_gap_with_spin_orbit_eV": 0.0, "states_at_fermi_level_with_spin_orbit_per_eV_per_atom": 0.09, "dimensions_of_bonding": 2, "is_polar": false, "nearest_neighbours_Å": {"Ge–Te": 2.71, "Sn–Te": 2.96}, "neighbours": {"Sn": "6 Te at 2.96 Å [SnTe₆ octahedron]", "Ge": "3 Te (1 at 2.71, 1 at 2.73 and 1 at 2.82 Å) and 1 Ge at 2.75 Å [GeTe₃, with angles of 96, 97 and 102°]", "Te1": "3 Ge at 2.73 Å", "Te2": "2 Ge at 2.71 and 2.82 Å and 1 Sn at 2.96 Å"}, "shortest_distances_of_other_pairs_Å": {"Sn–Ge": 3.88}, "lowest_mixture_of_other_formulas": [{"formula": "GeTe", "space_group": "R-3m", "share_of_atoms": 0.667, "formation_energy_eV_per_atom": -0.069, "structure_is_from": "Alexandria"}, {"formula": "SnGeTe3", "space_group": "P-31m", "share_of_atoms": 0.333, "formation_energy_eV_per_atom": -0.161, "structure_is_from": "Alexandria"}], "energy_above_that_mixture_meV_per_atom": 87}, "structure": {"cell": {"a": 9.737, "c": 16.946}, "sites": [["Sn", "3a", 0, 0, 0], ["Ge", "18f", 0.0126, 0.2468, 0.3589], ["Te", "6c", 0, 0, 0.2765], ["Te", "18f", 0.0443, 0.7716, 0.0969]], "relaxed_in": "r²SCAN+rVV10", "before_relaxation": {"source": "a calculated one from the Alexandria database", "space_group": "R-3", "cell": {"a": 9.864, "c": 17.221}, "sites": [["Sn", "3a", 0, 0, 0], ["Ge", "18f", 0.012, 0.2466, 0.3602], ["Te", "6c", 0, 0, 0.2771], ["Te", "18f", 0.0449, 0.771, 0.0959]]}}, "notes_on_the_results": {"notes": ["DFT reaches this structure both by itself and after a learned potential has taken the relaxation's first steps. No distortion of lower symmetry was looked for, except any that an order of spins or orbitals brings, so the crystal may be unstable against one.", "The states at the Fermi level are averaged over about 0.1 eV. Its bands overlap so little that this average may be what gives it most of them, so they and the Sommerfeld coefficient are only rough.", "Through its 6 Te, Sn shares edges with 6 Ge. Through its 3 Te, Ge shares an edge with 1 Sn, and corners with 4 Ge (Ge–Te–Ge 91 to 96°).", "The strongest bonds, judged by their lengths, form layers, and the shortest contact between those is Ge–Te at 3.79 Å.", "No moments survive from a start with parallel spins.", "Any gap is under 0.05 eV, as the valence and conduction bands touch or nearly do.", "With spin–orbit coupling any gap is at most 0.05 eV.", "Its bands, in r²SCAN+rVV10, touch or overlap only slightly, and that functional can close a real gap."]}, "run_times": {"relaxation_and_ground_state": ["The learned potential PET-MAD, first guess at the structure, which DFT may not use (15 atoms): 16 s on 4 vCPUs (AMD EPYC).", "r²SCAN+rVV10 single point, 2 runs (15 atoms, 3×3×3 k-mesh, spin-polarised): 16 s each on 4 vCPUs (AMD EPYC).", "r²SCAN+rVV10 single point, 2 runs (15 atoms, 80 k-points, light settings): 6 s and 11 s (spin-polarised) on 16 vCPUs (AMD EPYC).", "r²SCAN+rVV10 relaxation, 5 runs (15 atoms): from 7 s (80 k-points, 2 steps) to 20 s (80 k-points, 8 steps) on 16 vCPUs (AMD EPYC), summing to 60 s.", "r²SCAN+rVV10 single point with band energies, 3 runs (15 atoms, 5×5×5 k-mesh): from 14 s (bands at 36 k-points) to 27 s (bands at 38 k-points) on 16 vCPUs, summing to 65 s.", "r²SCAN+rVV10 single point with density of states (15 atoms, 50 k-points, 400-point k-mesh for the density of states): 19 s on 16 vCPUs (AMD EPYC).", "r²SCAN+rVV10+SOC single point with density of states (15 atoms, 50 k-points, 400-point k-mesh for the density of states): 4.9 min on 16 vCPUs (AMD EPYC).", "r²SCAN+rVV10+SOC single point with band energies (15 atoms, 50 k-points, bands at 12 k-points): 20 s on 16 vCPUs (Intel Xeon).", "Together these used 2.2 vCPU-hours."]}}